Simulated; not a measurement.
{"material": "amorphous Ta₆₈Nb₁₈Al₁₄ oxide", "nominal_atomic_percent": {"Al": 4.17, "Nb": 5.36, "O": 70.24, "Ta": 20.24}, "how_its_cells_were_made": "The learned potential PET-MAD-S 1.6 cooled 6 melts of about 101 atoms (starting temperature 4000 to 4400 K) at 89 to 97 K/ps, with its pressure corrected to DFT's, to 45% of their starting temperature, and then to 300 K in a few ps. VASP, in r²SCAN+rVV10 without spin, then relaxed each glass's atoms and volume at 0 K. Springs kept the hot anions from pairing. So fast a quench leaves more disorder than a real glass has, and the composition may really crystallise or unmix.", "cell": "Number 6 of 6. One cell's values scatter about the glass's.", "atoms_in_the_cell": {"Al": 4, "Nb": 5, "O": 71, "Ta": 21}, "structure": {"method": "A learned potential's quench, last relaxed in r²SCAN+rVV10 by our DFT code.", "cubic_cell_side_angstrom": 11.25, "positions_angstrom": {"Al": [[7.62, 10.15, 2.57], [5.3, 4.16, 8.62], [1.9, 10.16, 11.15], [1.14, 6.69, 6.74]], "Nb": [[4.09, 1.45, 10.03], [6.71, 0.75, 9.0], [9.11, 3.21, 5.78], [9.72, 2.89, 10.03], [5.46, 0.75, 3.07]], "O": [[10.39, 10.44, 8.5], [9.3, 9.76, 2.17], [4.2, 3.09, 0.01], [6.93, 8.53, 2.81], [9.65, 9.91, 5.3], [6.58, 4.16, 9.82], [1.08, 0.52, 7.27], [3.02, 2.6, 6.69], [5.81, 1.85, 4.53], [5.78, 5.14, 0.95], [0.48, 8.49, 6.76], [9.08, 7.39, 5.8], [11.18, 5.8, 7.65], [9.09, 1.34, 5.83], [3.75, 1.52, 2.49], [9.85, 0.99, 2.54], [1.31, 9.48, 9.64], [2.77, 6.0, 0.44], [2.5, 2.71, 9.3], [10.51, 2.18, 0.28], [3.99, 5.08, 9.45], [0.37, 3.09, 6.12], [1.25, 0.74, 2.91], [6.72, 9.36, 5.45], [8.16, 6.86, 1.03], [4.78, 4.34, 4.29], [2.89, 9.91, 7.53], [1.2, 5.5, 2.9], [9.44, 7.52, 8.91], [10.35, 4.62, 1.44], [6.27, 6.98, 5.17], [7.69, 6.03, 7.6], [0.46, 6.65, 5.07], [9.89, 7.49, 3.17], [3.99, 8.34, 5.6], [4.83, 10.32, 3.71], [2.92, 9.03, 0.78], [8.32, 1.84, 9.4], [2.62, 6.99, 7.58], [11.23, 7.18, 0.73], [7.33, 3.73, 5.65], [7.54, 11.19, 4.01], [5.59, 7.69, 0.41], [6.11, 2.73, 2.2], [0.92, 4.76, 10.49], [10.07, 4.64, 4.85], [9.47, 4.79, 9.96], [8.48, 3.06, 3.48], [5.98, 1.58, 10.83], [0.45, 10.31, 0.88], [0.36, 9.45, 3.75], [8.16, 9.3, 7.38], [1.93, 3.54, 1.17], [5.13, 2.38, 8.55], [0.12, 3.09, 3.2], [11.14, 2.55, 8.85], [6.53, 11.24, 1.73], [3.79, 8.15, 9.56], [4.89, 4.73, 7.02], [7.53, 10.47, 9.66], [4.94, 11.21, 9.25], [9.24, 3.85, 7.51], [7.0, 0.46, 7.2], [7.04, 5.37, 3.18], [8.24, 3.2, 0.66], [9.38, 9.06, 10.99], [2.1, 5.19, 5.9], [2.36, 3.38, 4.22], [5.75, 7.99, 7.74], [4.79, 7.23, 2.92], [2.75, 0.42, 10.86]], "Ta": [[8.08, 10.82, 5.77], [3.67, 4.12, 5.79], [11.09, 10.77, 2.53], [0.66, 4.64, 4.5], [9.59, 7.97, 1.29], [10.48, 8.15, 4.81], [7.27, 7.61, 6.59], [6.53, 3.66, 3.87], [1.28, 2.32, 7.54], [3.88, 8.31, 7.56], [9.03, 9.38, 9.14], [0.99, 9.93, 7.89], [0.68, 5.45, 1.04], [3.8, 7.61, 0.03], [9.72, 2.82, 2.07], [9.45, 5.7, 8.31], [2.1, 2.39, 2.66], [2.79, 4.23, 10.55], [6.38, 3.43, 0.29], [6.4, 6.68, 1.93], [5.31, 8.5, 4.27]]}}, "density": {"method": "The volume that VASP's r²SCAN+rVV10 gave after the learned potential's quench.", "known_error": "It was 4% from the measured density (root mean square) in 45 oxide glasses and dense films.", "g_per_cm3": 6.42}, "thermal_conductivity": {"method": "Calculated by the harmonic theory of Allen and Feldman, in r²SCAN+rVV10 without spin, by our plane-wave PAW DFT code. That relaxed the cell's atoms again at its volume, to 0.003 eV/Å, and found its force constants by perturbation theory, at 500 eV and Γ. They were interpolated to 4×4×4 wavevectors, with the long-ranged forces of the Born charges. A mode's diffusivity sums its couplings to the others by the heat flux, and we gave that sum's delta function a Gaussian's standard deviation of 1.1 meV, which is four spacings of the lower half of the modes. The modes have Bose–Einstein statistics, and the structure is frozen at every temperature. Anharmonicity, the long free paths of sound waves, any electrons' heat and a film's interfaces are left out.", "known_error": "It usually reads low, and it failed its check on films. For about 55 bulk oxide glasses at room temperature, it gave a median 0.8 of the measured value, and 0.65 to 1.1 for eight in ten. About a quarter of those were measured as diffusivities, which we multiplied by our own heat capacities. For 19 oxide and nitride films the median was 0.8 too, but that range was 0.5 to 1.6, and it predicted the changes between one laboratory's films no better than assuming none. In–Zn and In–Ga–Zn oxides read 0.45 to 0.75, and no oxide of Hf or Zr could be checked. Other temperatures are nearly unchecked, and the cold values can be much lower still, as Si₃N₄'s was at 100 K.", "at_300_k_w_per_m_k": 0.625, "along_x_y_and_z_at_300_k_w_per_m_k": [0.638, 0.641, 0.595], "by_temperature_w_per_m_k": {"100 K": 0.332, "150 K": 0.442, "200 K": 0.522, "250 K": 0.58, "300 K": 0.625, "400 K": 0.685, "500 K": 0.72, "600 K": 0.743}}, "dielectric_response": {"method": "Perturbation theory in r²SCAN+rVV10 by our DFT code, on a shifted 2×2×2 mesh, with the ions' part from the harmonic modes at Γ. One soft mode can dominate that part in a cell.", "known_error": "These weren't themselves checked against measurements. In 356 oxide cells both constants were a median 2% above those of a method in VASP, whose static constant erred by about 25% against measured oxides. That one was 1.6 to 1.8 times too high for five of nine films with much La or Zr, and only 0.4 to 0.6 of the four highest measured constants, those of Nb₂O₅, SrTa₂O₆, LaLuO₃ and a bismuth borate.", "electronic_dielectric_constant": 4.07, "static_dielectric_constant": 17.1, "mean_born_charges_e": {"Al": 3.27, "Nb": 5.77, "O": -2.41, "Ta": 6.15}}, "run_times": ["r²SCAN+rVV10 relaxation, perturbation theory with a field and Allen–Feldman sums in our DFT code (101 atoms): 666 s on 16 vCPUs (AMD EPYC)."]}